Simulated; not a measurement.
{"formula": "CuH4P2O6", "space_group": "P2_1/c", "property": "band gap and magnetic moments under pressure", "method": {"name": "r²SCAN, from cells of slightly less and more volume with the shape and atoms relaxed, at 0 K", "program": "dft", "known_error": "In our tests of r²SCAN on nine mostly stiff crystals without moments, the gap's dE/d ln V was on average 1.0 eV from the measured one and its dE/dP 7 meV per GPa, though a soft crystal's error per GPa can be many times that, and those tests say nothing of a magnet's slopes."}, "notes": ["The remaining notes are on the crystal's structure and ground state.", "r²SCAN binds monovalent Cu in oxides too weakly against divalent Cu and the metal, by about 0.1 eV for each Cu atom in our test against measurement. So it makes Cu₂O unstable against CuO and Cu, though the real one is stable.", "r²SCAN can choose the wrong magnetic order, or give one to a crystal that really has none."], "caution": "The crystal's structure or ground state is in some doubt; see the notes after the results.", "structure": {"cell": {"a": 7.506, "b": 9.961, "c": 7.426, "beta": 99.48}, "sites": [["Cu", "4e", 0.1932, 0.0823, 0.0701], ["H", "4e", 0.0115, 0.6212, 0.9195], ["H", "4e", 0.255, 0.6482, 0.3426], ["H", "4e", 0.3748, 0.0861, 0.4662], ["H", "4e", 0.4743, 0.6806, 0.633], ["P", "4e", 0.0362, 0.7034, 0.7734], ["P", "4e", 0.453, 0.0683, 0.7712], ["O", "4e", 0.027, 0.6161, 0.6031], ["O", "4e", 0.1011, 0.1843, 0.2537], ["O", "4e", 0.236, 0.7464, 0.3228], ["O", "4e", 0.3142, 0.0074, 0.877], ["O", "4e", 0.356, 0.1253, 0.585], ["O", "4e", 0.4007, 0.0316, 0.26]], "relaxed_in": "r²SCAN", "starting_structure": "a measured one from the Crystallography Open Database"}, "values": {"gap_slope_with_pressure_meV_per_GPa": null, "gap_slope_with_log_volume_eV": null, "least_direct_gap_slope_with_log_volume_eV": null, "log_moment_slope_with_log_volume": null, "hydrostatic_bulk_modulus_GPa": null}, "ground_state": {"method": "r²SCAN", "program": "dft", "energy_above_hull_meV_per_atom": 98, "band_gap_eV": 1.79, "magnetic_order": "antiferromagnetic"}, "notes_on_the_results": {"notes": ["Under pressure the structure rearranges, with atoms moving by up to 0.13 Å, so the numbers that follow may be far off, and don't count as results. With 2% less and more volume (steps of 0.02 in ln V), and the shape and atoms relaxed, in the same magnetic order, the pressure changes by +0.53 and −0.47 GPa, which is a bulk modulus of 25.2 GPa. Each 1% of volume changes a by 0.24%, b by 0.66% and c by −0.03%, and the angles too. The r²SCAN gap changes by −42 meV when squeezed and by +47 meV when stretched, so dE/d ln V is 2.23 eV and dE/dP is −88.4 meV per GPa. The gap stays direct, so the least direct gap has nearly the same slope. The integral of the spin density's size, which is 0.08 μB per atom, changes by −0.06% when squeezed and by +0.07% when stretched, so d ln m/d ln V is 0.03.", "The remaining notes are on the crystal's structure and ground state.", "Without a U, the gap in r²SCAN of a compound with moments on an open d shell can be several times too narrow."]}, "run_times": {"this_property": ["r²SCAN relaxation in a fixed cell, 7 runs (104 atoms, 40 k-points, spin-polarised): from 2.8 min (5 steps) to 5.2 min (9 steps) on 16 vCPUs, summing to 27 min.", "r²SCAN single point with band energies, 3 runs (104 atoms, 40 k-points, spin-polarised): from 98 s to 2.0 min (both of those: bands at 40 k-points) on 16 vCPUs, summing to 5.5 min.", "Together these used 8.7 vCPU-hours."]}}